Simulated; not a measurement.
{"series": "Core levels after a step on Si(100)-(2×1), with one OH and one H on each dimer, and every OH on the same side of the row: first a precursor of Si binds at O–H and loses Cl as HCl; and in this step the grafted group loses Cl as HCl to another O–H", "what_changes": "the rest of the precursor", "about": "These values are gathered from the members' own records, and the series may have further members that aren't given here. A pair of members is compared in the methods that have both. The methods disagree on it if two put it in opposite orders, each by more than any stated margin, and it's otherwise too close to tell if one is within that margin. Signs are counted likewise. A percentage is null where the mean size is within the margin. Agreement between methods doesn't show that they're right.", "quantities": [{"quantity": "Si 2p3/2 binding energy from the clean face's vacuum level, in eV", "methods_and_checks": ["Plane-wave PAW DFT in VASP 6.6.1, as the difference of total energies with and without a core hole, corrected on a surface for the hole's periodic images. Each functional takes the same structure, which r²SCAN+rVV10 in our DFT code relaxed, mostly from a learned potential's proposal. Each element's binding energies are tied to one measured line, so the functionals' agreement on their size shows little, and it's their changes between members that test them. The runs have a frozen core, and on our test molecules r²SCAN's 2p shifts of Al, Si, P and S were on average 6 to 7% larger than all-electron PySCF's, by up to 0.6 eV, and some metals' were off by as large a share or more. A small shift whose initial- and final-state parts nearly cancel can be off by a larger one. A member with unlike atoms of an element gives the sort that its note names. Unless the quantity names an element, that atom can be of another element from one member to the next, as the one that binds comes first. Outside metals each face has its own zero, its vacuum level, so a change of binding energy between faces includes that of their potentials, and spectra wouldn't show it as it stands. Members can differ in their site and coverage, and their own records have the known errors."], "members": [{"member": "SiH₂Cl₂", "note": "2p3/2 of Si in SiH2, bonded to 2 H, and to 2 O of the surface; its sort is unchecked against measurements", "r²SCAN": 106.4, "HSE06": 106.43, "PBEsol": 106.25}, {"member": "Si₂Cl₆", "note": "2p3/2 of Si in Cl4Si2, bonded to Cl and Si, and to 2 O of the surface; its sort is unchecked against measurements", "r²SCAN": 106.82, "HSE06": 106.91, "PBEsol": 106.66}], "agreement": {"margin": 0.1, "all methods": {"on_each_member's_sign": {"agree": 2, "disagree": 0}, "on_each_pair's_order": {"agree": 1, "disagree": 0}}, "HSE06 against r²SCAN": {"on_each_member's_sign": {"agree": 2, "disagree": 0}, "on_each_pair's_order": {"agree": 1, "disagree": 0}, "mean_difference": 0.06, "mean_absolute_difference_as_percent_of_the_mean_size": 0.1, "mean_absolute_difference_in_changes_between_members_as_percent_of_their_mean_size": 14.3}, "PBEsol against r²SCAN": {"on_each_member's_sign": {"agree": 2, "disagree": 0}, "on_each_pair's_order": {"agree": 1, "disagree": 0}, "mean_difference": -0.155, "mean_absolute_difference_as_percent_of_the_mean_size": 0.1, "mean_absolute_difference_in_changes_between_members_as_percent_of_their_mean_size": 2.4}}}]}